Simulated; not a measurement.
{"formula": "SrPtIn4", "space_group": "Cmcm", "property": "surface energy and work function", "of": {"face": "(1 1 2)", "termination": "In, with Pt at 0.17 Å beneath it as cut"}, "method": {"name": "r²SCAN on a slab", "program": "dft", "known_error": "In our r²SCAN tests, work functions were 0.2 eV too low on average and up to 0.7 (37 faces of 16 crystals), and five elements' mean surface energies within 21% of measurement; compounds' are untested."}, "notes": ["The surface stress is rough: in our test on one face of a metal, it went from 0.8 to 1.9 N/m with the mesh and the thickness.", "The cut breaks 13.6 Sr–In (3.37 to 3.89 Å), 11.6 In–In (3.01 to 3.39 Å), 5.8 Pt–In (2.74 to 2.82 Å) and 1.9 Sr–Pt (3.44 Å) bonds per nm², for the two new faces together.", "The slab is bare and stoichiometric. A learned potential (PET-OMat) chose its cut and starting positions, from which r²SCAN relaxed it. A reconstruction may have been missed, and no other thickness was tried.", "The values leave out spin–orbit coupling."], "structure": {"cell": {"a": 4.573, "b": 17.15, "c": 7.533}, "sites": [["Sr", "4c", 0, 0.3747, 0.25], ["Pt", "4c", 0, 0.7247, 0.25], ["In", "4a", 0, 0, 0], ["In", "4c", 0, 0.5681, 0.25], ["In", "8f", 0, 0.1848, 0.05]], "relaxed_in": "r²SCAN", "starting_structure": "a calculated one from the Materials Project", "slab": {"atoms": 48, "thickness_A": 11.5, "surface_cell": {"a": 8.87, "b": 11.85, "gamma": 101.5}}}, "values": {"surface_energy_J_per_m2": 0.73, "work_function_eV": 3.77, "tensile_surface_stress_averaged_over_directions_N_per_m": 0.7, "outer_atoms_move_out_from_slab_middle_A": {"In": 0.07}}, "ground_state": {"method": "r²SCAN", "program": "dft", "energy_above_hull_meV_per_atom": 0, "magnetic_order": "none"}, "run_times": {"this_property": ["The learned potential PET-OMat, first guess at the structure, which DFT may not use (12 atoms): 7 s on 4 vCPUs (Intel Xeon).", "The learned potential PET-OMat, screening and relaxations of candidate slabs, 3 runs (at most 112 atoms): from 33 s (1 face) to 5.5 min (14 faces) on 16 vCPUs (AMD EPYC), summing to 6.8 min.", "r²SCAN relaxation in a fixed cell, 4 runs (cell with vacuum, 5 steps): from 50 s (24 atoms, 40 k-points) to 1.9 min (48 atoms, 20 k-points) on 16 vCPUs (AMD EPYC), summing to 5.7 min.", "r²SCAN single point, 8 runs: from 32 s (12 atoms, 768 k-points) to 2.2 min (60 atoms, 32 k-points, cell with vacuum) on 16 vCPUs (AMD EPYC), summing to 12 min.", "Together these used 6.5 vCPU-hours.", "These runs were for 4 cuts of its faces together."]}}